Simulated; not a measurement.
{"formula": "Ba3Sc2TeO9", "space_group": "P6_3mc", "property": "electronic permittivity and Born charges", "method": {"name": "HSE06 perturbation theory, with the ions held, on the structure from r²SCAN", "program": "dft", "known_error": "In our tests of HSE06 on 19 crystals without moments, the electronic permittivity was typically 2% from the measured one, and at worst 35% too low."}, "notes": ["The indices and the reflectance, at normal incidence, hold well below the gap and above the vibrations, and the polarisability is by Clausius and Mossotti's relation. A single permittivity is a mean over directions, and the single index and the reflectance follow from the mean electronic permittivity. The principal indices are listed lowest first, and the birefringence is their spread.", "Tensors have x along a and y in the plane of a and b, and a Born tensor is that of the atom at its site's listed position, with a row for each direction of the field. An element's sites are numbered in the structure's order.", "The structure's stability wasn't tested in HSE06.", "The values leave out spin–orbit coupling.", "The remaining notes are on the crystal's structure and ground state.", "The gap in r²SCAN is typically 20 to 30% too narrow, by our tests."], "caution": "Some of these results are doubtful; see the notes after them.", "values": {"electronic_permittivity": 3.78, "refractive_index": 1.94, "principal_refractive_indices": [1.937, 1.946, 1.946], "birefringence": 0.009, "reflectance_below_the_gap": 0.103, "electronic_polarisability_Å3_per_formula_unit": 25.2, "electronic_permittivity_tensor": [[3.79, 0, 0], [0, 3.79, 0], [0, 0, 3.75]], "born_charges_e": [{"site": "Ba1", "mean": 2.72, "tensor": [[2.75, 0, 0], [0, 2.75, 0], [0, 0, 2.65]]}, {"site": "Ba2", "mean": 2.82, "tensor": [[2.87, 0, 0], [0, 2.87, 0], [0, 0, 2.72]]}, {"site": "Ba3", "mean": 2.74, "tensor": [[2.83, 0, 0], [0, 2.83, 0], [0, 0, 2.58]]}, {"site": "Sc1", "mean": 4.27, "tensor": [[4.4, 0, 0], [0, 4.4, 0], [0, 0, 4.02]]}, {"site": "Sc2", "mean": 3.61, "tensor": [[3.52, 0, 0], [0, 3.52, 0], [0, 0, 3.81]]}, {"site": "Te", "mean": 4.83, "tensor": [[4.69, 0, 0], [0, 4.69, 0], [0, 0, 5.11]]}, {"site": "O1", "mean": -2.6, "tensor": [[-3.11, 0.68, 0.78], [0.68, -2.33, -0.45], [0.67, -0.39, -2.35]]}, {"site": "O2", "mean": -2.28, "tensor": [[-2.52, 0.42, -0.62], [0.42, -2.04, 0.36], [-0.66, 0.38, -2.26]]}, {"site": "O3", "mean": -2.13, "tensor": [[-2.13, 0.2, -0.07], [0.2, -1.9, 0.04], [-0.09, 0.05, -2.35]]}]}, "structure": {"cell": {"a": 5.89, "c": 14.598}, "sites": [["Ba", "2a", 0, 0, 0], ["Ba", "2b", "1/3", "2/3", 0.1515], ["Ba", "2b", "1/3", "2/3", 0.836], ["Sc", "2a", 0, 0, 0.2405], ["Sc", "2b", "1/3", "2/3", 0.5986], ["Te", "2b", "1/3", "2/3", 0.4018], ["O", "6c", 0.1631, 0.8369, 0.6629], ["O", "6c", 0.1765, 0.8235, 0.3286], ["O", "6c", 0.4838, 0.5162, 0.4839]], "relaxed_in": "r²SCAN", "starting_structure": "a guess, made by putting other elements into another crystal's structure, and relaxing or resizing it with learned potentials"}, "ground_state": {"method": "r²SCAN", "program": "dft", "energy_above_hull_meV_per_atom": 0, "magnetic_order": "none"}, "notes_on_the_results": {"notes": ["Those differ slightly, which adds to the error of any difference between the runs, and can by itself fail a check.", "The field's k-mesh was a little too coarse. So HSE06's response is corrected by two thirds of the change that r²SCAN shows from that mesh to a converged one, since HSE06's electronic permittivity changed by about that share in our tests. Uncorrected, the mean electronic permittivity is 3.76."]}, "run_times": {"this_property": ["HSE06 single point (30 atoms, 9 k-points): 19 s on 16 vCPUs (AMD EPYC).", "HSE06 DFPT permittivity and Born charges with their ground state (30 atoms, 9 k-points): 9.1 min on 16 vCPUs (AMD EPYC).", "r²SCAN DFPT permittivity and Born charges with their ground state (30 atoms, 9 k-points): 58 s on 16 vCPUs (AMD EPYC).", "r²SCAN DFPT permittivity and Born charges with their ground state (30 atoms, 32 k-points, further k-points of its own for the field's response): 28 s on 16 vCPUs (AMD EPYC).", "Together these used 2.9 vCPU-hours."]}}